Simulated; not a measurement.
{"formula": "Ba5Bi3O11", "space_group": "Amm2", "property": "magnetic moments under pressure", "method": {"name": "r²SCAN, from cells of slightly less and more volume with the shape and atoms relaxed, at 0 K", "program": "dft", "known_error": "In our tests of r²SCAN on three strongly magnetic metals, the net moment's fall with pressure was within 12% of the measured one in two of them, but three times too small in YFe₂, and in 29 crystals whose d ln m/d ln V was 1 or more, another meta-GGA found no magnetic order in half, and typically differed by a factor of two in the rest."}, "notes": ["The values leave out spin–orbit coupling.", "The remaining notes are on the crystal's structure and ground state.", "Without a U, r²SCAN can turn an insulating oxide or halide with moments into a metal.", "r²SCAN can give a metal moments that are too large, or that the real one lacks, and can choose the wrong order."], "caution": "Some of these results are doubtful; see the notes after them.", "values": {"log_moment_slope_with_log_volume": null, "hydrostatic_bulk_modulus_GPa": 72.7}, "structure": {"cell": {"a": 9.127, "b": 8.747, "c": 8.791}, "sites": [["Ba", "2a", 0, 0, 0], ["Ba", "8f", 0.2741, 0.2527, 0.2702], ["Bi", "2a", 0, 0, 0.4893], ["Bi", "2b", 0.5, 0, 0.0188], ["Bi", "2b", 0.5, 0, 0.5112], ["O", "2a", 0, 0, 0.7257], ["O", "2b", 0.5, 0, 0.2585], ["O", "2b", 0.5, 0, 0.7769], ["O", "4c", 0.25, 0, 0.4856], ["O", "4c", 0.2698, 0, 0.0279], ["O", "4d", 0, 0.2136, 0.3656], ["O", "4e", 0.5, 0.2415, 0.0106]], "relaxed_in": "r²SCAN", "starting_structure": "a calculated one from the Alexandria database"}, "ground_state": {"method": "r²SCAN", "program": "dft", "energy_above_hull_meV_per_atom": 75, "magnetic_order": "antiferromagnetic"}, "notes_on_the_results": {"notes": ["With 2% less and more volume (steps of 0.02 in ln V), and the shape and atoms relaxed, in the same magnetic order, the pressure changes by +1.55 and −1.36 GPa, which is a bulk modulus of 72.7 GPa. Each 1% of volume changes a by 0.17%, b by 0.37% and c by 0.47%.", "The moments are too weak for a slope, at 0.044 μB per atom. From the squeezed cell to the stretched one, the integral of the spin density's size is 0.042, 0.044 and 0.047 μB per atom.", "Its elastic constants didn't settle whether the structure is mechanically stable, and these results are for it with its symmetry kept.", "The remaining notes are on the crystal's structure and ground state.", "By the formula's charges, its Bi has a partly filled s shell, so in the real crystal those ions may split into two valences, and have no moments. In our tests the lowest forms of BaBiO₃, SrBiO₃ and BiO₂ had two Bi sites and no moments."]}, "run_times": {"this_property": ["r²SCAN relaxation in a fixed cell, 8 runs (38 atoms, 128 k-points, spin-polarised): from 2.1 min (6 steps) to 3.8 min (8 steps) on 16 vCPUs (AMD EPYC), summing to 22 min."]}}